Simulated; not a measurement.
{"formula": "Cs2Zn(SO4)2·6H2O", "space_group": "P2_1/c", "property": "effective masses", "method": {"name": "r²SCAN without spin–orbit coupling or phonons, as the bare bands' conductivity masses, averaged over each edge's carriers at 300 K", "program": "The DFT code and BoltzTraP2 26.3.1", "known_error": "We have no test on bands as narrow as its holes', whose masses depend strongly on the functional, and whose real carriers often hop as small polarons, while in our tests the electrons' masses of 12 semiconductors were 8% off HSE06's."}, "notes": ["A carrier's mass is the harmonic mean over directions.", "The distance to the next band is the least at one k-point, among the states within 0.1 eV of the edge.", "A density-of-states mass gives the effective density of states at 300 K, and can lie under the conductivity mass where a band isn't parabolic.", "Coordinates of k are in the reciprocal axes of the conventional cell.", "The remaining notes are on the crystal's structure and ground state.", "The gap in r²SCAN is typically 20 to 30% too narrow, by our tests."], "structure": {"cell": {"a": 6.368, "b": 12.782, "c": 9.282, "beta": 106.84}, "sites": [["Cs", "4e", 0.355, 0.1449, 0.629], ["Zn", "2a", 0, 0, 0], ["H", "4e", 0.0163, 0.6826, 0.653], ["H", "4e", 0.0741, 0.5961, 0.7775], ["H", "4e", 0.0876, 0.1295, 0.2352], ["H", "4e", 0.3085, 0.6392, 0.5235], ["H", "4e", 0.3178, 0.0992, 0.2091], ["H", "4e", 0.333, 0.5603, 0.4026], ["S", "4e", 0.2587, 0.6455, 0.1048], ["O", "4e", 0.0104, 0.1089, 0.8277], ["O", "4e", 0.0579, 0.6818, 0.1415], ["O", "4e", 0.1616, 0.1128, 0.1592], ["O", "4e", 0.1993, 0.5789, 0.969], ["O", "4e", 0.2941, 0.5645, 0.4972], ["O", "4e", 0.3867, 0.7373, 0.0813], ["O", "4e", 0.3971, 0.5832, 0.2332]], "relaxed_in": "r²SCAN", "starting_structure": "a calculated one from the Materials Project"}, "values": {"electron_mass_mₑ": 0.51, "electron_masses_by_direction_mₑ": {"at 5° from c": 0.49, "at 5° from the normal to the bc plane": 0.51, "along b": 0.52}, "electron_density_of_states_mass_mₑ": 0.5, "effective_density_of_conduction_states_at_300_K_per_cm3": 9e+18, "conduction_bottom_at": "Γ", "distance_to_the_next_conduction_band_eV": 0.81, "hole_mass_mₑ": 25, "hole_masses_by_direction_mₑ": {"along b": 17, "at 2° from [101]": 24, "at 20° from a": 45}, "hole_density_of_states_mass_mₑ": 20, "effective_density_of_valence_states_at_300_K_per_cm3": 2.3e+21, "valence_top_at": "near k = (0.31, 0, −0.35)", "distance_to_the_next_valence_band_eV": 0.0}, "ground_state": {"method": "r²SCAN", "program": "dft", "energy_above_hull_meV_per_atom": 0, "magnetic_order": "none"}, "notes_on_the_results": {"notes": ["The valence band comes within 0.02 eV of its top at Γ too."]}, "run_times": {"this_property": ["r²SCAN single point with band energies, 7 runs (62 atoms, 12 k-points): from 7 s (bands at 1 k-point) to 92 s (bands at 320 k-points) on 16 vCPUs (AMD EPYC), summing to 5.4 min.", "BoltzTraP2, band interpolation and Boltzmann transport (62 atoms, 16 bands, 428 irreducible k-points): 18 s on 4 vCPUs (AMD EPYC).", "Together these used 88 vCPU-minutes."]}}